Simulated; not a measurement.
{"material": "amorphous Si₀.₉Zn₀.₁O₁.₉ on GaN", "family": "amorphous insulators on GaN and silicon carbide", "design": {"channel": "GaN", "host": "Si", "guest": "Zn", "share": 0.1, "nitrogen": 0}, "what": "one cell of amorphous Si₀.₉Zn₀.₁O₁.₉", "formula": "Zn4O76Si36", "method": "Quenched from the melt with the learned potential PET-MAD, which also gave the vibrations, and relaxed with its cell in r²SCAN (our DFT code). The gap with vibrations is from one snapshot, so its difference from the gap at rest is noisy. A gap is at Γ. It passes over one filled level for every 20 anions, and up to as many empty ones that are spread over fewer than ten atoms. The optical permittivity is from r²SCAN in VASP.", "check_against_measurements": {"summary": "Barriers for holes were compared with 18 photoemission values from three groups, mostly of simple oxides on GaN. A change of insulator within one group's values was 0.63 eV off, against 1.03 eV for predicting no change, but among the metal oxides alone it was hardly better than predicting no change. Barriers for electrons failed the same check (1.6 eV off, no better than no change), and oxynitrides, the interface's own dipole and the other properties are unchecked.", "properties": {"barrier for holes": {"bar": "missed, with an error in a change of 0.63 eV, where 0.5 was allowed and predicting no change gives 1.03", "least_change_taken_as_resolved": "0.65 eV"}}, "failed": {"barrier for electrons": "an error in a change of 1.63 eV, against a bar of 0.50 and 1.60 for predicting no change"}}, "known_limit": "Against 12 measured cases on GaN and SiC, ten of this method's conduction edges were within about 0.8 eV, as often high as low. MgO's was about 3 eV too low, and that of an oxide of Al and Ti 1.5 eV too high. So a change in the barrier for electrons between insulators was no better than predicting none.", "caveats": ["By our own rule, a cell is partly crystallised if its cations' strongest Bragg peak is over half a perfect crystal's. Glassy ones have 0.15 to 0.4 of it, and some lie between.", "The hybrid's gaps of these glasses can miss those of real films by about 2 eV either way. Silica's is 9.9 eV against a measured 8.9 (Afanas'ev and Stesmans, 2000), and MgO's barriers on GaN are 2.3 eV for holes and 0.1 for electrons, against a measured 1.2 and 2.8 (Supardan and colleagues, 2019)."], "quench_ps": 13.8, "partly_crystallised": false, "density_g_cm3": 2.216, "optical_permittivity_zz": 2.108, "gap_ev": {"r2scan": 4.996, "hse06": 6.223, "dielectric_dependent_pbe0": 9.314, "dielectric_dependent_pbe0_with_vibrations": 9.093}, "cations": {"Si": {"anions_around": 4.0, "median_bond_angstrom": 1.619}, "Zn": {"anions_around": 3.5, "median_bond_angstrom": 1.938}}, "largest_force_left_ev_angstrom": 0.043, "structure_from_learned_potential": {"lattice_angstrom": [[12.204, 0.0, 0.0], [0.0, 12.204, 0.0], [0.0, 0.0, 12.204]], "sites_fractional": [["O", 0.4962, 0.1154, 0.5701], ["O", 0.4755, 0.0477, 0.7703], ["O", 0.9041, 0.7571, 0.1778], ["O", 0.8392, 0.2511, 0.617], ["Si", 0.1744, 0.5523, 0.8724], ["Si", 0.6782, 0.7958, 0.3655], ["Si", 0.8703, 0.3711, 0.5679], ["Si", 0.9556, 0.2949, 0.3373], ["O", 0.477, 0.2749, 0.434], ["O", 0.1313, 0.4879, 0.7653], ["O", 0.3574, 0.7768, 0.3344], ["Si", 0.6324, 0.762, 0.9852], ["O", 0.7428, 0.8225, 0.4755], ["O", 0.9802, 0.3531, 0.8405], ["Si", 0.8777, 0.976, 0.6748], ["Si", 0.0488, 0.7791, 0.8929], ["Si", 0.4627, 0.564, 0.5127], ["O", 0.4912, 0.673, 0.2045], ["O", 0.2698, 0.7425, 0.6975], ["Si", 0.7965, 0.6779, 0.1745], ["O", 0.254, 0.174, 0.2553], ["Si", 0.4219, 0.6896, 0.0941], ["O", 0.5028, 0.7414, 0.0058], ["Si", 0.743, 0.1622, 0.5984], ["O", 0.4607, 0.9369, 0.2193], ["O", 0.5468, 0.0865, 0.3496], ["Si", 0.3681, 0.338, 0.4791], ["O", 0.8703, 0.3785, 0.0266], ["O", 0.7386, 0.7012, 0.293], ["O", 0.6628, 0.907, 0.295], ["O", 0.6581, 0.1616, 0.7013], ["O", 0.0906, 0.8324, 0.7772], ["O", 0.6674, 0.5349, 0.7385], ["Si", 0.2129, 0.2994, 0.2802], ["O", 0.591, 0.5625, 0.5401], ["O", 0.5265, 0.5319, 0.9093], ["O", 0.2762, 0.2253, 0.7852], ["O", 0.3803, 0.9348, 0.9264], ["O", 0.9073, 0.1778, 0.9354], ["Si", 0.9928, 0.0522, 0.3327], ["Si", 0.6915, 0.0056, 0.0347], ["Si", 0.8389, 0.7626, 0.5489], ["O", 0.6302, 0.047, 0.1442], ["Zn", 0.9283, 0.8542, 0.0546], ["O", 0.6426, 0.8937, 0.9873], ["O", 0.4091, 0.6771, 0.5593], ["O", 0.029, 0.4775, 0.1357], ["O", 0.8251, 0.5492, 0.1607], ["Si", 0.7023, 0.5504, 0.6107], ["O", 0.9388, 0.7351, 0.4694], ["Si", 0.3887, 0.2699, 0.8464], ["Si", 0.9538, 0.2998, 0.9575], ["Zn", 0.3633, 0.0805, 0.9978], ["O", 0.4403, 0.5742, 0.382], ["O", 0.1737, 0.4717, 0.9783], ["O", 0.1563, 0.8967, 0.5809], ["O", 0.4795, 0.6407, 0.7445], ["O", 0.9973, 0.0233, 0.647], ["Si", 0.1951, 0.8531, 0.7], ["Si", 0.3486, 0.8675, 0.2393], ["O", 0.1097, 0.2946, 0.6725], ["Si", 0.2041, 0.0598, 0.2069], ["O", 0.924, 0.1666, 0.3415], ["Si", 0.4607, 0.6928, 0.3315], ["O", 0.1008, 0.8491, 0.9962], ["O", 0.1881, 0.1065, 0.6147], ["O", 0.3304, 0.7906, 0.1244], ["O", 0.9233, 0.3567, 0.4487], ["Si", 0.3976, 0.9437, 0.793], ["O", 0.0739, 0.062, 0.2248], ["O", 0.3716, 0.3924, 0.8951], ["O", 0.0871, 0.3032, 0.3208], ["Si", 0.2209, 0.2242, 0.6632], ["Si", 0.4015, 0.7268, 0.6823], ["O", 0.8658, 0.8472, 0.6495], ["O", 0.6999, 0.0993, 0.9392], ["Si", 0.1022, 0.0183, 0.567], ["O", 0.6762, 0.1908, 0.4861], ["O", 0.303, 0.5851, 0.858], ["O", 0.4782, 0.2609, 0.7464], ["O", 0.3754, 0.5731, 0.0514], ["Si", 0.5485, 0.1659, 0.4575], ["Si", 0.5854, 0.6042, 0.8148], ["Zn", 0.2465, 0.8886, 0.0032], ["Si", 0.1247, 0.4036, 0.0789], ["Si", 0.0455, 0.3928, 0.7327], ["Si", 0.3951, 0.5175, 0.9284], ["O", 0.4266, 0.2014, 0.9503], ["O", 0.0727, 0.0432, 0.4409], ["O", 0.4532, 0.843, 0.7245], ["O", 0.0992, 0.6557, 0.8959], ["Si", 0.5748, 0.9967, 0.2562], ["O", 0.066, 0.2929, 0.0301], ["O", 0.7125, 0.7131, 0.0779], ["Si", 0.9002, 0.4421, 0.1413], ["O", 0.2907, 0.3545, 0.372], ["O", 0.8532, 0.0105, 0.8027], ["O", 0.4025, 0.4504, 0.5417], ["O", 0.2718, 0.9505, 0.7506], ["O", 0.8879, 0.3547, 0.24], ["Si", 0.5264, 0.1465, 0.698], ["O", 0.9553, 0.4351, 0.6465], ["O", 0.9208, 0.7851, 0.915], ["O", 0.7822, 0.6544, 0.602], ["O", 0.7597, 0.442, 0.5632], ["Zn", 0.9344, 0.8029, 0.334], ["O", 0.3035, 0.2722, 0.5723], ["O", 0.2428, 0.0373, 0.0817], ["Si", 0.8306, 0.0744, 0.9145], ["O", 0.7935, 0.0406, 0.5946], ["O", 0.6538, 0.7054, 0.8679], ["O", 0.2181, 0.3688, 0.1661], ["O", 0.5579, 0.753, 0.396], ["O", 0.9141, 0.9518, 0.3158], ["O", 0.251, 0.9495, 0.2693], ["O", 0.8312, 0.9907, 0.0287]]}, "structure_after_r2scan": {"lattice_angstrom": [[12.492, 0.04, 0.109], [0.04, 12.349, -0.596], [0.109, -0.596, 12.12]], "sites_fractional": [["O", 0.4908, 0.1226, 0.5703], ["O", 0.4712, 0.0665, 0.7681], ["O", 0.8946, 0.7345, 0.1855], ["O", 0.8203, 0.2685, 0.6264], ["Si", 0.1563, 0.5548, 0.8817], ["Si", 0.667, 0.7959, 0.3693], ["Si", 0.866, 0.375, 0.5736], ["Si", 0.9649, 0.2809, 0.3396], ["O", 0.4715, 0.2655, 0.4308], ["O", 0.1206, 0.4592, 0.7897], ["O", 0.356, 0.7906, 0.3397], ["Si", 0.6474, 0.7388, 0.9977], ["O", 0.7317, 0.8379, 0.4772], ["O", 0.9654, 0.3238, 0.834], ["Si", 0.8766, 0.9872, 0.6771], ["Si", 0.0745, 0.7856, 0.9053], ["Si", 0.4677, 0.557, 0.4995], ["O", 0.487, 0.6677, 0.2104], ["O", 0.2776, 0.7567, 0.6963], ["Si", 0.791, 0.6572, 0.187], ["O", 0.2622, 0.1838, 0.2373], ["Si", 0.4302, 0.6893, 0.0972], ["O", 0.5197, 0.7384, 0.0214], ["Si", 0.7333, 0.1737, 0.6094], ["O", 0.472, 0.9265, 0.2205], ["O", 0.5526, 0.0788, 0.3533], ["Si", 0.3647, 0.3356, 0.4726], ["O", 0.8764, 0.3756, 0.0365], ["O", 0.7249, 0.6923, 0.3019], ["O", 0.6645, 0.8956, 0.2914], ["O", 0.6442, 0.1808, 0.7089], ["O", 0.1009, 0.8426, 0.7892], ["O", 0.6251, 0.5543, 0.6972], ["Si", 0.214, 0.3057, 0.2725], ["O", 0.5971, 0.5475, 0.4896], ["O", 0.4993, 0.5237, 0.8676], ["O", 0.2594, 0.2279, 0.7665], ["O", 0.4078, 0.9399, 0.9101], ["O", 0.9108, 0.1733, 0.962], ["Si", 0.0116, 0.0372, 0.3138], ["Si", 0.7055, 0.9897, 0.0407], ["Si", 0.8215, 0.7748, 0.5455], ["O", 0.6365, 0.0347, 0.149], ["Zn", 0.9329, 0.8664, 0.1041], ["O", 0.6792, 0.8654, 0.0022], ["O", 0.4358, 0.6624, 0.5812], ["O", 0.0235, 0.4736, 0.1626], ["O", 0.8194, 0.5296, 0.1905], ["Si", 0.6909, 0.5592, 0.5815], ["O", 0.9235, 0.747, 0.4664], ["Si", 0.3604, 0.2774, 0.8399], ["Si", 0.9567, 0.2949, 0.9599], ["Zn", 0.368, 0.0859, 0.9851], ["O", 0.4203, 0.5872, 0.383], ["O", 0.1565, 0.5056, 0.0027], ["O", 0.156, 0.8936, 0.5867], ["O", 0.4706, 0.6978, 0.7867], ["O", 0.9931, 0.0224, 0.6345], ["Si", 0.1984, 0.8634, 0.7064], ["Si", 0.3575, 0.8727, 0.2437], ["O", 0.0951, 0.2858, 0.6552], ["Si", 0.2252, 0.0606, 0.1993], ["O", 0.9435, 0.1503, 0.3363], ["Si", 0.4516, 0.7001, 0.3376], ["O", 0.1679, 0.8085, 0.9924], ["O", 0.1837, 0.103, 0.5874], ["O", 0.3426, 0.7908, 0.1274], ["O", 0.9279, 0.3387, 0.4584], ["Si", 0.4025, 0.959, 0.7784], ["O", 0.0975, 0.057, 0.2158], ["O", 0.3374, 0.4002, 0.8923], ["O", 0.0925, 0.2982, 0.3205], ["Si", 0.2095, 0.2237, 0.6434], ["Si", 0.4067, 0.7434, 0.6868], ["O", 0.8508, 0.8597, 0.6513], ["O", 0.7066, 0.074, 0.9442], ["Si", 0.0995, 0.0062, 0.5572], ["O", 0.6702, 0.1907, 0.4949], ["O", 0.2805, 0.5889, 0.8568], ["O", 0.4588, 0.2734, 0.7484], ["O", 0.3788, 0.5801, 0.0401], ["Si", 0.5464, 0.1658, 0.461], ["Si", 0.5661, 0.6125, 0.8056], ["Zn", 0.2946, 0.874, 0.9885], ["Si", 0.1212, 0.4178, 0.086], ["Si", 0.0328, 0.3769, 0.7373], ["Si", 0.376, 0.5232, 0.9125], ["O", 0.3876, 0.2173, 0.9451], ["O", 0.0669, 0.0049, 0.4274], ["O", 0.4526, 0.8663, 0.6881], ["O", 0.0744, 0.6531, 0.8729], ["Si", 0.5819, 0.9861, 0.2564], ["O", 0.074, 0.308, 0.0166], ["O", 0.7148, 0.6766, 0.0839], ["Si", 0.9013, 0.4296, 0.1615], ["O", 0.2928, 0.3585, 0.3671], ["O", 0.8709, 0.0158, 0.8105], ["O", 0.4086, 0.4495, 0.5323], ["O", 0.2742, 0.9654, 0.755], ["O", 0.8956, 0.3358, 0.2468], ["Si", 0.5168, 0.1616, 0.6995], ["O", 0.9477, 0.4338, 0.6618], ["O", 0.9618, 0.8271, 0.9566], ["O", 0.7601, 0.669, 0.5853], ["O", 0.7689, 0.4562, 0.5547], ["Zn", 0.9306, 0.8002, 0.3326], ["O", 0.2919, 0.2779, 0.5602], ["O", 0.2701, 0.0232, 0.0768], ["Si", 0.8397, 0.0683, 0.932], ["O", 0.7916, 0.0573, 0.6122], ["O", 0.6606, 0.6742, 0.8764], ["O", 0.2129, 0.3785, 0.1673], ["O", 0.5479, 0.7618, 0.4038], ["O", 0.9442, 0.9328, 0.2626], ["O", 0.2714, 0.9675, 0.2741], ["O", 0.8395, 0.9969, 0.0456]]}, "run_times": ["r²SCAN and HSE06 on the channel's crystal in our DFT code (4 atoms): 11 s on 16 vCPUs (Intel Xeon).", "melt, quench and vibrations of the glass with PET-MAD, 6 runs (116 atoms): 1,247 to 2,965 s each on 4 vCPUs (AMD EPYC, Intel Xeon).", "r²SCAN relaxation of the glass in our DFT code, 6 runs (116 atoms): 167 to 259 s each on 16 vCPUs (AMD EPYC, Intel Xeon).", "levels of the glass in our DFT code, once with HSE06 and twice with dielectric-dependent PBE0, 6 runs (116 atoms): 216 to 389 s each on 16 vCPUs (AMD EPYC, Intel Xeon).", "melt and quench of the insulator on the channel with PET-MAD, 10 runs (299 atoms): 785 to 2,115 s each on 16 vCPUs (AMD EPYC, Intel Xeon).", "r²SCAN relaxation of the stack in our DFT code, 10 runs (389 atoms): 312 to 669 s each on 16 vCPUs (AMD EPYC, Intel Xeon)."]}